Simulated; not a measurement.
{"formula": "Zr2RhAl3", "space_group": "P6_3/mmc", "property": "orbital make-up of the electronic states", "method": {"name": "r²SCAN, with Löwdin's projections of the states", "program": "our DFT code", "known_error": "In our tests on 61 crystals, our DFT code and VASP agreed within 0.05 eV on a centre and 1 point on a share nine times in ten, but another choice of orbitals often changes a share by 10 to 60% of itself, and typically moves a centre by 0.1 eV, or by 0.3 for an early metal's d and 0.7 for a metal's p."}, "notes": ["Our DFT code projects the states on free atoms' orbitals, made orthogonal by Löwdin's method, and our own script averages over energy, so counts and shares are approximate.", "A shell's centre is the mean energy of the middle 80% of its filled states, over all its element's atoms, and its marks are the means around their 10% and 90% points. Its count includes its share of the bonds, so a formally empty shell has one too.", "Energies are from the Fermi level, and states are counted down to −12 eV, or −17 for Zr 4d and Al 3p. A shell may have gaps between its marks, so its centre is a mean and needn't be a level. Weight in a distant band can pull a mark far out, and the centre too.", "Densities of states are of both spins, and are converged to about 5%, except beside narrow peaks and in dips. Those at the Fermi level are averaged over about 0.1 eV, so beside a steep edge they take in its tail.", "The rest of the states lies in shells that aren't named, such as most elements' outer s, or in no orbital, as between the atoms. Most metals' empty p shells aren't projected on, so their neighbours' counts and shares take in part of that weight.", "The remaining notes are on the crystal's structure and ground state.", "r²SCAN can give a metal moments that are too large, or that the real one lacks, and can choose the wrong order."], "values": {"filled_shells": {"Zr 4d": {"electrons_per_atom": 3.0, "centre_eV": -1.83, "lower_mark_eV": -4.8, "upper_mark_eV": -0.3}, "Rh 4d": {"electrons_per_atom": 8.4, "centre_eV": -2.86, "lower_mark_eV": -4.4, "upper_mark_eV": -1.2}, "Al 3p": {"electrons_per_atom": 2.3, "centre_eV": -3.25, "lower_mark_eV": -6.9, "upper_mark_eV": -0.8}}, "states_at_the_fermi_level_per_eV_per_atom": 0.6, "mean_states_per_eV_per_atom_in_ranges_from_the_fermi_level": {"−1.5 to 0 eV": 0.69, "−0.3 to 0 eV": 0.55, "0 to 0.3 eV": 0.65, "0 to 1.5 eV": 0.52}, "shares_at_the_fermi_level_percent": {"Zr 4d": 57, "Rh 4d": 18, "Al 3p": 16, "the rest": 9}, "states_at_the_fermi_level_per_eV_per_atom_of_its_element": {"Zr 4d": 1.03, "Rh 4d": 0.64, "Al 3p": 0.19}}, "structure": {"cell": {"a": 5.326, "c": 8.359}, "sites": [["Zr", "4f", "1/3", "2/3", 0.0637], ["Rh", "2a", 0, 0, 0], ["Al", "6h", 0.833, 0.666, 0.25]], "relaxed_in": "r²SCAN", "starting_structure": "a calculated one from the Alexandria database"}, "ground_state": {"method": "r²SCAN", "program": "our DFT code", "energy_above_hull_meV_per_atom": 0, "magnetic_order": "ferromagnetic"}, "notes_on_the_results": {"notes": ["Within 1.5 eV of the Fermi level the density of states, per eV and atom and averaged over about 0.1 eV, is highest (0.80) at −0.50 eV. Within 1.5 eV of the Fermi level it is lowest (0.32) at +1.05 eV."]}, "run_times": {"this_property": ["Our DFT code, r²SCAN single point with density of states (12 atoms, 320 k-points, 1,568-point k-mesh for the density of states, spin-polarised): 30 s on 16 vCPUs (AMD EPYC)."]}}